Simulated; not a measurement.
{"formula": "RbKBeH4", "space_group": "Cmcm", "property": "orbital make-up of the electronic states", "method": {"name": "r²SCAN, with Löwdin's projections of the states", "program": "our DFT code", "known_error": "In our tests on 61 crystals, our DFT code and VASP agreed within 0.05 eV on a centre and 1 point on a share nine times in ten, but another choice of orbitals often changes a share by 10 to 60% of itself, and typically moves a centre by 0.1 eV, or by 0.3 for an early metal's d and 0.7 for a metal's p."}, "notes": ["Our DFT code projects the states on free atoms' orbitals, made orthogonal by Löwdin's method, and our own script averages over energy, so counts and shares are approximate.", "A shell's centre is the mean energy of the middle 80% of its filled states, over all its element's atoms, and its marks are the means around their 10% and 90% points. Its count includes its share of the bonds, so a formally empty shell has one too.", "Energies are from the valence-band top, and states are counted down to −12 eV, or −17 for Rb 4p and K 3p. A shell may have gaps between its marks, so its centre is a mean and needn't be a level. Weight in a distant band can pull a mark far out, and the centre too.", "The shares of the highest filled and the lowest empty state are means over any states that are degenerate with them. Those within 0.3 eV can differ, since a flatter band nearby can outweigh that state.", "These states are calculated without spin–orbit coupling, which would split Rb 4p.", "The remaining notes are on the crystal's structure and ground state.", "The gap in r²SCAN is typically 20 to 30% too narrow, by our tests."], "caution": "Some of these results are doubtful; see the notes after them.", "structure": {"cell": {"a": 5.281, "b": 9.766, "c": 9.032}, "sites": [["Rb", "4a", 0, 0, 0], ["K", "4c", 0, 0.2967, 0.25], ["Be", "4c", 0, 0.6328, 0.25], ["H", "8f", 0, 0.2812, 0.6166], ["H", "8g", 0.2219, 0.5479, 0.25]], "relaxed_in": "r²SCAN", "starting_structure": "a calculated one from the Alexandria database"}, "values": {"filled_shells": {"Rb 4p": {"electrons_per_atom": 6.0, "centre_eV": -9.69, "lower_mark_eV": -9.7, "upper_mark_eV": -9.6}, "K 3p": {"electrons_per_atom": 6.0, "centre_eV": -12.65, "lower_mark_eV": -12.7, "upper_mark_eV": -12.6}, "H 1s": {"electrons_per_atom": 1.2, "centre_eV": -1.13, "lower_mark_eV": -3.4, "upper_mark_eV": -0.3}}, "shares_within_0.3_eV_of_the_valence_band_top_percent": {"H 1s": 63, "the rest": 37}, "shares_within_0.3_eV_of_the_conduction_band_bottom_percent": {"H 1s": 17, "the rest": 83}, "shares_of_the_highest_filled_state_percent": {"H 1s": 65, "the rest": 35}, "shares_of_the_lowest_empty_state_percent": {"H 1s": 17, "the rest": 83}}, "ground_state": {"method": "r²SCAN", "program": "our DFT code", "energy_above_hull_meV_per_atom": 40, "magnetic_order": "none"}, "notes_on_the_results": {"notes": ["The highest energy at which Rb 4p holds most of the states is −9.53 eV, and the next band begins 5.50 eV above that. The highest energy at which K 3p holds most of the states is −12.58 eV, and the next band begins 2.75 eV above that.", "The rest of the states lies in shells that aren't named, such as most elements' outer s, or in no orbital, as between the atoms. At the conduction-band bottom it is so large that the named shells are a poor description. Most metals' empty p shells aren't projected on, so their neighbours' counts and shares take in part of that weight."]}, "run_times": {"this_property": ["Our DFT code, r²SCAN single point with density of states (14 atoms, 108 k-points, 864-point k-mesh for the density of states): 10 s on 16 vCPUs (Intel Xeon)."]}}